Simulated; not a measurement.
{"step": "H2O* + Cl* → HCl* + OH*", "face": "tetragonal MoSi₂(110)", "about": "Part of a network of reactions for the thermal atomic layer deposition of MoSi2 on itself. The slab was cut from the crystal at rev-vdW-DF2's lattice (a = 3.215, c = 7.867 Å), and is 6.8 Å thick, with its lowest 50% of atoms held and Mo and Si outermost. In rev-vdW-DF2 its surface energy is 8% above that of the lowest face that was tried, (112), at chemical potentials midway between those of the film's equilibria with its two neighbouring solids. In rev-vdW-DF2's tests of this slab with Cl, CO and an adatom, a finer k-mesh than the energies' moved an energy of adsorption by up to 0.005 eV (0.2%), a wider cell (where the site was the same) by 0.007 eV (0.3%), and more held layers by 0.04 eV (2.1%), where the percentages are of those energies' mean size. The film is taken to be this form of the crystal, though it may grow in another, or be amorphous.", "method": "Plane-wave PAW DFT in our DFT code. rev-vdW-DF2 made the structures and vibrations, from starts that learned potentials proposed, and r²SCAN+rVV10, optB88-vdW and RPBE are single points on those structures. optB88-vdW is close kin to rev-vdW-DF2, so their agreement shows little, and RPBE has no dispersion, so it binds large fragments too weakly. A star marks what is adsorbed. Each fragment is alone in its cell on a clean face, where a film that grows is crowded and rough. Energies are electronic, with no zero-point energy unless they say so. The slab is Mo28Si56, with its lowest 42 atoms held, in a cell of 1.25 nm² by 22.5 Å, with a dipole correction. Its k-mesh is 2×2 shifted for structures and 3×3 for energies, which are extrapolated from a Gaussian smearing of 0.2 eV. Each energy had a search for lower electronic states. rev-vdW-DF2's also tested for a magnet, and the other methods have spin only where it found one. Wavenumbers are with the slab held still, so by the reduced mass the stretch of a bond to one of its atoms is too low, by up to about half where that atom is much the lighter. Reactants and products are each at their lowest found, and apart, from runs that aren't among those timed here. Atoms count as bonded within 1.22 times the sum of their covalent radii plus 0.1 Å, and hollows of different stacking aren't told apart.", "search": "The learned potential PET-MAD began 18 scans and 40 guesses with the bonds half made, and refined the lowest, which it also tried at 24 other places. Another learned potential climbed from 32 copies of the lowest tops. DFT tried 2 of the lowest paths, and a lower one may exist. Moves between sites and conformers are taken to be faster than the step. One calculator jumped between all these structures, which is the likely cause of any warning on its trajectory's energy.", "known_errors": ["Against 15 barriers of small molecules on Ru, Rh, Ir and NiAl, derived from measurements (three are those of functionals that match molecular beams, one of them RPBE), the mean absolute error was 0.41 eV (46% of the mean size) in rev-vdW-DF2, 0.50 (55%) in r²SCAN+rVV10, 0.35 (39%) in optB88-vdW and 0.16 (18%) in RPBE. On average rev-vdW-DF2 put the 7 from the gas 0.56 eV (77%) too low, the 5 splittings on the surface 0.29 eV (31%) too low and the 3 recombinations 0.28 eV (22%) too high. In rev-vdW-DF2, 29 differences between them of over 0.2 eV (0.87 on average) were 58% off, and 86% had the right sign. So rev-vdW-DF2 missed our pass mark (0.2 eV and 25%, with differences under 50% off and 85% right in sign). RPBE met it. Trends between faces are barely tested. No measured case had a halogen, a precursor or a large ligand, or was on Mo or a silicide.", "A random 162 steps were searched again on PET-MAD alone, about three times as hard and from another seed. In rev-vdW-DF2 its top was over 0.1 eV lower (about 14% of a typical barrier) in 24, and that much higher in 11. Only 10 of the lower ones were converged saddles that lead to the products, and those were at most 0.5 eV lower.", "As a test of the program alone, VASP made r²SCAN+rVV10 single points on the same structures for 1099 steps of smaller fragments without spin. Its barriers differed from our DFT code's by a mean 0.004 eV (0.6% of their mean size), and by at most 0.03."], "outcome": "The top is a saddle that was converged on DFT's forces, with a negative curvature along its mode. DFT relaxations from its two sides gave the structures before and after it. Those could stop at 0.05 eV/Å, so either may be a shelf and no true minimum.", "top_above_the_reactants_eV": {"rev-vdW-DF2": 0.91, "r²SCAN+rVV10": 0.93, "optB88-vdW": 0.92, "RPBE": 1.03, "range": "0.12 eV, 13% of their mean size (0.02 eV without RPBE)"}, "reaction_energy_eV": {"rev-vdW-DF2": 0.8, "r²SCAN+rVV10": 0.82, "optB88-vdW": 0.82, "RPBE": 0.91, "range": "0.11 eV, 13% of their mean size (0.02 eV without RPBE)", "signs": "agree"}, "rates": {"about": "By transition-state theory, at kT/h over the highest in free energy of the top and the two sides, with no tunnelling, diffusion or count of equivalent paths. Where two fragments meet, a constant is per site, and is to be multiplied by both coverages. The adsorbate's atoms vibrate harmonically on a rigid slab, with imaginary modes and those under 50 cm⁻¹ raised to that, which understates the entropy of what is loosely bound.", "°C": [200, 300, 400], "forward": {"rev-vdW-DF2_zero_point_change_to_the_top_eV": -0.09, "rev-vdW-DF2_prefactor_over_the_top_at_300_°C_per_s": "8.8e+11", "log10_rate_constant_per_s": {"rev-vdW-DF2": [3.2, 4.7, 5.8], "r²SCAN+rVV10": [3.0, 4.6, 5.7], "optB88-vdW": [3.1, 4.6, 5.7], "RPBE": [1.9, 3.7, 4.9], "range": [1.3, 1.0, 0.9], "range_without_RPBE": [0.2, 0.1, 0.1]}}, "backward": {"rev-vdW-DF2_zero_point_change_to_the_top_eV": -0.01, "rev-vdW-DF2_prefactor_over_the_top_at_300_°C_per_s": "3.9e+12", "log10_rate_constant_per_s": {"rev-vdW-DF2": [11.4, 11.7, 11.8], "r²SCAN+rVV10": [11.5, 11.7, 11.9], "optB88-vdW": [11.5, 11.7, 11.9], "RPBE": [11.4, 11.6, 11.8], "range": [0.1, 0.1, 0.1], "range_without_RPBE": [0.1, 0.0, 0.1]}}}, "in_rev-vdW-DF2": {"apart": {"H2O*": "O to 1 Mo", "Cl*": "Cl to 1 Mo", "HCl*": "Cl to 1 Mo", "OH*": "O to 1 Mo and 1 Si"}, "along_the_path": {"before": {"eV_against_the_top_on_the_structures_mesh": -0.69, "parting_O1–H2_Å": 1.03, "forming_H2–Cl4_Å": 1.92, "bonded": "O to 1 Si; Cl to 1 Mo"}, "top": {"eV_against_the_top_on_the_structures_mesh": 0.0, "parting_O1–H2_Å": 3.42, "forming_H2–Cl4_Å": 1.3, "bonded": "O to 1 Mo and 1 Si; Cl to 1 Mo"}, "after": {"eV_against_the_top_on_the_structures_mesh": -0.09, "parting_O1–H2_Å": 4.52, "forming_H2–Cl4_Å": 1.31, "bonded": "O to 1 Mo and 1 Si; Cl to 1 Mo"}}, "at_the_top": {"bonds_to_the_slab_Å": {"O1–Si(s)": [1.8], "O1–Mo(s)": [2.36], "Cl4–Mo(s)": [2.67]}, "own_bonds_Å": {"O1–H3": 0.98, "H2–Cl4": 1.3}, "bader_charge_e": -0.8, "bader_charges_e": {"O1": -1.33, "H2": 0.28, "H3": 0.54, "Cl4": -0.28}, "work_function_eV": {"clean": 4.45, "with_it": 4.06}, "d_band_centre_of_the_bonded_atoms_when_clean_eV": -0.11, "largest_move_of_a_slab_atom_Å": 0.18, "wavenumbers_cm-1": "137i 58 79 140 217 236 455 461 657 818 2659 3490", "structure_Å": "O1 0.00 0.00 1.58; H2 0.94 2.97 2.98; H3 0.68 -0.55 2.03; Cl4 -0.28 3.24 2.60; Si(s) 0.72 0.75 0.11; Mo(s) -1.04 -1.35 -0.05; Mo(s) -0.22 3.13 -0.06"}}, "run_times": ["a search for a fragment's poses with the learned potential PET-MAD (87 atoms): 142 s on 16 vCPUs (Intel Xeon).", "a search for a step's saddles with the learned potential PET-MAD (88 atoms): 1,879 s on 16 vCPUs (AMD EPYC).", "rev-vdW-DF2 search for a saddle and its ends in our DFT code, with the learned potential PET-MAD choosing the steps, 2 runs (88 atoms): 428 to 1,112 s each on 16 vCPUs (Intel Xeon).", "rev-vdW-DF2 relaxation of a slab in our DFT code (84 atoms): 23 s on 16 vCPUs (AMD EPYC).", "rev-vdW-DF2 single point on a slab in our DFT code, with a search for lower electronic states, 3 runs (84 to 88 atoms): 35 to 324 s each on 16 vCPUs (AMD EPYC, Intel Xeon).", "r²SCAN+rVV10 single point on a slab in our DFT code, with a search for lower electronic states, 2 runs (84 to 88 atoms): 209 to 251 s each on 16 vCPUs (Intel Xeon).", "optB88-vdW single point on a slab in our DFT code, with a search for lower electronic states, 2 runs (84 to 88 atoms): 63 to 82 s each on 16 vCPUs (AMD EPYC, Intel Xeon).", "RPBE single point on a slab in our DFT code, with a search for lower electronic states, 2 runs (84 to 88 atoms): 101 to 125 s each on 16 vCPUs (Intel Xeon).", "searches for saddles and their ends with a learned potential, and not DFT (88 atoms): 30 s on one shared H100.", "rev-vdW-DF2 force constants of an adsorbate by finite differences in our DFT code (88 atoms): 270 s on 16 vCPUs (AMD EPYC)."]}